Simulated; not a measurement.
{"formula": "Cs3U3NpS8", "space_group": "R-3m", "property": "magnetic ground state among collinear orders", "method": {"name": "r²SCAN+rVV10", "program": "dft", "known_error": "On compounds of Ce, Yb and the actinides in our tests, it told rightly whether a magnet has a net moment or is an antiferromagnet in 29 of 41, and gave moments to 30 of 43 that have no magnetic order."}, "notes": ["The moments are spins alone, and a site's is that within a sphere whose radius is about 0.4 of its atom's shortest bond.", "A label such as S1 counts that element's sites, in the structure's order.", "The values with spin–orbit coupling rest on a further run, with no atom moved and the spins started along c. All the others leave it out. A small change in an actinide's spin doesn't show that the coupling matters little.", "The polarisation is averaged over about 0.1 eV.", "A partly filled 5f shell has several states in r²SCAN, and a calculation can end in one that is up to 0.1 eV per atom above the lowest, with another gap and another ranking of the magnetic orders.", "The moments on uranium and neptunium are the spins alone, without the orbital moment, which opposes the spin and is usually as large or larger. The real moments on uranium and neptunium, and their order, may be quite different, or they may vanish.", "r²SCAN+rVV10 can give a metal moments that are too large, or that the real one lacks, and can choose the wrong order."], "caution": "Some of these results are doubtful; see the notes after them.", "values": {"magnetic_order": "ferromagnetic", "kind_of_order_is_decided_in_this_method": false, "net_moment_μB_per_formula_unit": 12.0, "magnetisation_T": 0.29, "site_moments_μB": {"U": 2.37, "Np": 3.59, "S1": -0.04, "S2": -0.05}, "spin_polarisation_at_fermi_level_percent": 100, "whole_band_gap_of_the_insulating_spin_eV": 3.05, "with_spin_orbit": {"sizes_of_spin_moments_μB": {"U": 2.23, "Np": 3.44}, "net_spin_moment_μB_per_formula_unit": 11.52}, "without_it_on_the_same_k_points": {"sizes_of_spin_moments_μB": {"U": 2.37, "Np": 3.59}, "net_spin_moment_μB_per_formula_unit": 12.0}, "list_of_orders": [{"order": "parallel spins", "energy_meV_per_magnetic_atom": 0}, {"order": "spins opposed in none of the U–U pairs at 4.08 Å, none of the Np–U pairs at 4.08 Å and all of the U–U pairs at 8.51 Å", "energy_meV_per_magnetic_atom": 0.4}, {"order": "Np opposed to U (spins opposed in none of the U–U pairs at 4.08 Å, all of the Np–U pairs at 4.08 Å and none of the U–U pairs at 8.51 Å)", "energy_meV_per_magnetic_atom": 23}]}, "structure": {"cell": {"a": 8.222, "c": 24.323}, "sites": [["Cs", "9d", 0.5, 0, 0.5], ["U", "9e", 0.5, 0, 0], ["Np", "3a", 0, 0, 0], ["S", "6c", 0, 0, 0.2722], ["S", "18h", 0.1652, 0.8348, 0.6064]], "relaxed_in": "r²SCAN+rVV10", "starting_structure": "a calculated one from the Alexandria database"}, "ground_state": {"method": "r²SCAN+rVV10", "program": "dft", "energy_above_hull_meV_per_atom": 0}, "notes_on_the_results": {"notes": ["By their coarse meshes of k-points, the list's energies can be several meV off.", "The magnetic order is undecided, since the lowest states are too close to rank with confidence. One of them has opposed spins and no net moment, and the values are for another.", "This is the lowest state found from ten collinear starts. The list's distances and energies, per U or Np atom, are from rougher runs with fewer k-points, on the structure relaxed from parallel spins. With the two compared states relaxed and with the full k-points, the best other state lies 0.1 meV per U or Np atom higher. The list leaves out further states, from +33 up.", "It is a half-metal, with its gap in the minority spin. r²SCAN puts the filled 5f levels of uranium and neptunium too high and the empty ones too low, which can close a gap, and then makes its magnetic order and spin polarisation unreliable."]}}